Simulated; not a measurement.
{"fragment": "Ru(acac)2(CO)2", "formula": "RuC12H14O6", "covered_by": "CO*, 10 in the cell, or 5.9 a nm²", "abbreviations": {"acac": "acetylacetonate, C5H7O2"}, "face": "Ru(10-15)", "about": "Part of a network of reactions for the thermal atomic layer deposition of Ru on itself. The slab was cut from the crystal at rev-vdW-DF2's lattice (a = 2.711, c = 4.276 Å), and is 7.2 Å thick, with its lowest 50% of atoms held. It has narrow (0001) terraces, between steps of both close-packed sorts. In rev-vdW-DF2's tests of this slab with Cl, CO and an adatom, a finer k-mesh than the energies' moved an energy of adsorption by up to 0.01 eV (0.6%), a wider cell (where the site was the same) by 0.01 eV (0.6%), and more held layers by 0.13 eV (7.0%), where the percentages are of those energies' mean size.", "method": "Plane-wave PAW DFT in our DFT code. rev-vdW-DF2 made the structures and vibrations, from starts that learned potentials proposed, and r²SCAN+rVV10, optB88-vdW and RPBE are single points on those structures. optB88-vdW is close kin to rev-vdW-DF2, so their agreement shows little. RPBE has no dispersion, so it binds large fragments too weakly, to the slab and to each other. A star marks what is adsorbed. Energies are electronic, with no zero-point energy unless they say so. PET-MAD ran with D3 dispersion. The slab is Ru100, with its lowest 50 atoms held, in a cell of 1.69 nm² by 27.5 Å, with a dipole correction. Its k-mesh is 2×2 shifted for structures and 2×2 shifted for energies, which are extrapolated from a Gaussian smearing of 0.2 eV. Each energy had a search for lower electronic states. rev-vdW-DF2's also tested for a magnet, and the other methods have spin only where it found one. In a bond or a structure the slab's atoms are marked (s) and the layer's (l), and z is from the slab's highest atom under the layer alone. Atoms count as bonded within 1.22 times the sum of their covalent radii plus 0.1 Å, and hollows of different stacking aren't told apart. Wavenumbers are with the slab held still, so by the reduced mass the stretch of a bond to one of its atoms is too low, by up to about half where that atom is much the lighter. The layer is held still too, so the stretch of a heavy atom's bond to one of its light atoms can be several times too low. The layer's copies are spectators, and whatever the equation names is added to them. Every structure has that same count, which stay whole on the slab but are arranged anew, and its energy is taken against the layer alone, as its own search arranged it, which needn't be the lowest way. What is added can squeeze the spectators into the rest of a small cell, which can cost more than on a wide face at this coverage. Only a metal atom that is added, bare or in a complex, may bond to spectators, and not if one of its ligands is their like. Any other bond to one counts as another species, and so as another step. Whether such a layer would form, or last at a process's temperature, isn't tested here.", "the_layer_alone_in_rev-vdW-DF2": {"copies_by_their_bonds": {"C to 2 Ru": 10}}, "known_errors": ["Against 9 binding energies of H, O and small molecules on Ru, Rh and Ir, derived from measurements, the mean absolute error was 0.33 eV (29% of the mean size) in rev-vdW-DF2, 0.49 (43%) in r²SCAN+rVV10, 0.33 (29%) in optB88-vdW and 0.29 (25%) in RPBE. In rev-vdW-DF2, all of them were too strong. RPBE's error is mostly that of NH₃ and two alkanes, which it binds too weakly or not at all. In rev-vdW-DF2, 7 differences between them of over 0.2 eV (0.61 on average) were 25% off, and 100% had the right sign. So rev-vdW-DF2 missed our pass mark (0.2 eV and 25%, with differences under 50% off and 85% right in sign). Trends between faces are barely tested. No measured case had a halogen, a precursor or a large ligand, or was on Mo or a compound.", "In all 26 whole reactions that were checked against tabulated enthalpies (of metal halides, carbonyls and RuO₄), all four methods put the way from the gaseous precursor to the film too far uphill, by a mean 1.6 to 1.9 eV a molecule (47% to 57% of the mean size). Their spread doesn't show this error, and how it's shared among the steps is unknown.", "That check is of clean faces. Among spectators only two values were checked, water's binding among O on Ru and CO's barrier to burning among O on Rh (with 0.44 of a layer, against the measured 0.5), and the mean absolute error was 0.18 eV (20% of the mean size) in rev-vdW-DF2, 0.33 (37%) in r²SCAN+rVV10, 0.18 (21%) in optB88-vdW and 0.27 (30%) in RPBE. These are too few for a pass.", "A lower arrangement may exist. A fragment that is no step's reactant has seldom had such a start.", "Of 161 random states and tops on covered faces, a search twice as long from another seed found one lower by over 0.1 eV for 29 (18%), by 1.12 eV at most, and only a higher one for 25. It found one for 1 of the 2 that had none.", "In 14 random cases with no spin in the narrower cells, VASP's r²SCAN+rVV10 gave the saddles' heights over their two ends within 0.008 eV of this program's on average (1.0% of their mean size), and 0.04 eV at worst."], "search": "The learned potential PET-MAD relaxed 56 starts, and then 48 changes to the lowest. The starts brought the free molecule down onto the layer or into a hole in it, or took its poses from the clean face, so a lower form may lie behind a barrier. One more had DFT's state on the clean face, held while the spectators settled. Another learned potential relaxed the lowest again. DFT relaxed 7 of the proposed structures. The given state is from one that was taken from the path of a step.", "reaction": "Ru(acac)2(CO)2(g) → Ru(acac)2(CO)2*", "its_energy_eV": {"covered": {"rev-vdW-DF2": -2.85, "r²SCAN+rVV10": -3.8, "optB88-vdW": -2.85, "RPBE": 2.07, "range": "5.87 eV, 203% of their mean size (0.95 eV without RPBE)", "signs": "differ, but only by RPBE's"}, "clean": {"rev-vdW-DF2": -3.62, "r²SCAN+rVV10": -4.27, "optB88-vdW": -3.53, "RPBE": -0.35}}, "rise_from_the_clean_face_eV": {"rev-vdW-DF2": 0.76, "r²SCAN+rVV10": 0.47, "optB88-vdW": 0.68, "RPBE": 2.42, "range": "1.95 eV, 180% of their mean size (0.29 eV without RPBE)", "signs": "agree"}, "in_rev-vdW-DF2": {"bonded": "Ru to 2 Ru; O to 1 Ru (×3); C to 1 Ru (×3)", "bonded_on_the_clean_face": "Ru to 2 Ru; C to 1 Ru (×3); O to 1 Ru (×3); C to 3 Ru", "bonds_to_the_slab_Å": {"Ru1–Ru(s)": [2.96, 3.02], "O7–Ru(s)": [2.17], "C20–Ru(s)": [2.34], "O21–Ru(s)": [1.99], "C22–Ru(s)": [2.27], "C30–Ru(s)": [1.89], "O31–Ru(s)": [2.16]}, "own_bonds_Å": {"C2–C6": 1.49, "Ru1–O7": 2.09, "C6–O7": 1.31, "C6–C8": 1.4, "C8–C10": 1.4, "C10–C11": 1.5, "Ru1–O15": 2.05, "C10–O15": 1.28, "C16–C20": 1.5, "Ru1–O21": 2.1, "C20–O21": 1.36, "C20–C22": 1.43, "C22–C24": 1.45, "C24–C25": 1.5, "Ru1–O29": 2.07, "C24–O29": 1.27, "Ru1–C30": 2.24, "C30–O31": 1.22, "Ru1–C32": 1.86, "C32–O33": 1.15}, "bader_charge_e": -0.35, "bader_charges_e": {"Ru1": 1.21, "C2": 0.01, "C6": 0.66, "O7": -1.08, "C8": -0.02, "C10": 0.73, "C11": 0.02, "O15": -1.05, "C16": 0.04, "C20": 0.46, "O21": -1.04, "C22": -0.13, "C24": 0.78, "C25": 0.01, "O29": -1.07, "C30": 0.63, "O31": -1.12, "C32": 1.01, "O33": -1.07}, "work_function_eV": {"the_layer_alone": 6.59, "with_it": 4.86}, "wavenumbers_cm-1": "39 47 57 71 78 90 99 103 115 120 123 132 153 162 174 196 204 211 224 231 237 262 268 275 282 294 307 319 373 386 407 418 435 439 452 482 514 521 539 551 571 583 602 625 636 659 683 802 806 864 902 917 929 985 990 995 995 1005 1007 1012 1018 1129 1192 1202 1257 1268 1330 1339 1346 1351 1369 1384 1402 1405 1408 1414 1418 1420 1427 1438 1470 1503 1529 1530 2013 2878 2938 2942 2956 2996 3003 3011 3013 3029 3057 3063 3066 3074 3110", "to_the_nearest_spectators_Å": ["H17–O(l) 2.35", "H5–O(l) 2.57", "H18–O(l) 2.64"], "structure_Å": "Ru1 0.00 0.00 2.11; C2 -4.26 0.91 2.61; H3 -4.97 0.13 2.91; H4 -4.41 1.15 1.55; H5 -4.49 1.81 3.20; C6 -2.86 0.47 2.88; O7 -1.96 0.69 1.95; C8 -2.59 -0.11 4.12; H9 -3.45 -0.17 4.79; C10 -1.41 -0.71 4.60; C11 -1.40 -1.35 5.96; H12 -1.05 -2.39 5.87; H13 -0.68 -0.82 6.60; H14 -2.39 -1.33 6.43; O15 -0.30 -0.79 3.97; C16 -1.62 -3.95 2.39; H17 -1.26 -4.95 2.64; H18 -2.45 -4.03 1.66; H19 -2.05 -3.48 3.29; C20 -0.53 -3.07 1.87; O21 -0.98 -1.79 1.65; C22 0.86 -3.32 2.10; H23 1.09 -4.30 2.51; C24 1.89 -2.33 2.32; C25 3.28 -2.82 2.63; H26 3.88 -2.78 1.71; H27 3.76 -2.15 3.36; H28 3.28 -3.85 2.99; O29 1.77 -1.06 2.31; C30 1.46 1.06 0.78; O31 2.46 1.52 1.31; C32 0.48 1.56 3.01; O33 0.69 2.47 3.69; Ru(s) 0.47 0.72 -0.79; Ru(s) -0.79 -1.51 -0.31; Ru(s) -2.14 0.94 -0.19; Ru(s) 0.52 -3.82 -0.08; Ru(s) 3.82 2.50 -0.05; O(l) -0.18 -5.88 0.77; O(l) -4.42 4.28 2.51; O(l) -4.77 -5.02 2.42"}, "notes": ["Ru(acac)2(CO)2* is bound differently on the clean face (Ru to 2 Ru; C to 1 Ru (×3); O to 1 Ru (×3); C to 3 Ru), so the two faces' values are of unlike states."], "doubts": ["Some of these results are doubtful; see the notes after them."], "notes_on_the_results": {"doubts": ["In rev-vdW-DF2 1 of 5 starts of Ru(acac)2(CO)2* on the clean face didn't stay as they were. The lowest of those became Ru(acac)2(CO)* + CO*, 0.40 eV below the given state, which may be short-lived."]}, "run_times": ["a search for a fragment's layers with the learned potential PET-MAD (170 atoms): 7,143 s on 16 vCPUs (AMD EPYC).", "anneals by molecular dynamics, and relaxations with a learned potential, and not DFT (120 atoms): 60 s on one shared H100.", "relaxations with a learned potential, and not DFT, 2 runs (120 to 153 atoms): 2 to 4 s each on one shared H100.", "rev-vdW-DF2 relaxation of a slab in our DFT code, 11 runs (120 to 153 atoms): 551 to 2,294 s each on 16 vCPUs (AMD EPYC, Intel Xeon).", "rev-vdW-DF2 single point on a slab in our DFT code, with a search for lower electronic states, 7 runs (120 to 153 atoms): 62 to 3,082 s each on 16 vCPUs (AMD EPYC, Intel Xeon).", "a search for a fragment's poses with the learned potential PET-MAD (133 atoms): 3,093 s on 16 vCPUs (AMD EPYC).", "a search for a fragment's poses among spectators with the learned potential PET-MAD (153 atoms): 3,988 s on 16 vCPUs (Intel Xeon).", "a search for spectators' places around a held fragment with the learned potential PET-MAD (153 atoms): 238 s on 16 vCPUs (AMD EPYC).", "r²SCAN+rVV10 single point on a slab in our DFT code, with a search for lower electronic states, 4 runs (120 to 153 atoms): 340 to 884 s each on 16 vCPUs (AMD EPYC, Intel Xeon).", "optB88-vdW single point on a slab in our DFT code, with a search for lower electronic states, 4 runs (120 to 153 atoms): 140 to 290 s each on 16 vCPUs (Intel Xeon).", "RPBE single point on a slab in our DFT code, with a search for lower electronic states, 4 runs (120 to 153 atoms): 72 to 149 s each on 16 vCPUs (AMD EPYC, Intel Xeon).", "rev-vdW-DF2 force constants of an adsorbate by finite differences in our DFT code, 6 runs (153 atoms): 1,536 to 4,331 s each on 16 vCPUs (AMD EPYC, Intel Xeon).", "rev-vdW-DF2 relaxation with a molecule's height held in our DFT code, with the learned potential PET-MAD choosing the steps (153 atoms): 1,488 s on 16 vCPUs (AMD EPYC)."]}